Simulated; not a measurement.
{"formula": "Sc2Zr", "space_group": "C2/c", "property": "magnetic moments under pressure", "method": {"name": "r²SCAN, from cells of slightly less and more volume with the shape and atoms relaxed, at 0 K", "program": "dft", "known_error": "In our tests of r²SCAN on three strongly magnetic metals, the net moment's fall with pressure was within 12% of the measured one in two of them, but three times too small in YFe₂, and in 29 crystals whose d ln m/d ln V was 1 or more, another meta-GGA found no magnetic order in half, and typically differed by a factor of two in the rest."}, "caution": "The crystal's structure or ground state is in some doubt; see the notes after the results.", "values": {"log_moment_slope_with_log_volume": 8.53, "hydrostatic_bulk_modulus_GPa": 65.6}, "structure": {"cell": {"a": 9.873, "b": 5.731, "c": 6.059, "beta": 122.26}, "sites": [["Sc", "8f", 0.1657, 0.0869, 0.2383], ["Zr", "4e", 0, 0.5766, 0.25]], "relaxed_in": "r²SCAN", "starting_structure": "a calculated one from the Open Quantum Materials Database"}, "ground_state": {"method": "r²SCAN", "program": "dft", "energy_above_hull_meV_per_atom": 18, "magnetic_order": "antiferromagnetic", "kind_of_order_is_decided_in_this_method": false}, "notes_on_the_results": {"notes": ["With 2% less and more volume (steps of 0.02 in ln V), and the shape and atoms relaxed, in the same magnetic order, the pressure changes by +1.35 and −1.27 GPa, which is a bulk modulus of 65.6 GPa. Each 1% of volume changes a by 0.31%, b by 0.30% and c by 0.38%, and the angles too.", "The integral of the spin density's size, which is 0.25 μB per atom, changes by −18.23% when squeezed and by +15.90% when stretched, so d ln m/d ln V is 8.53.", "The remaining notes are on the crystal's structure and ground state.", "Another structure of this formula, one from the Materials Project in space group C2/m, lies 13 meV per atom below the crystal.", "The magnetic order is undecided, since the lowest states are too close to rank with confidence. DFT often gives a metal weak moments that the real one lacks, so this one's may not be real."]}, "run_times": {"this_property": ["r²SCAN relaxation in a fixed cell, 7 runs (6 atoms, 648 k-points, spin-polarised): from 30 s (1 step) to 3.1 min (4 steps) on 16 vCPUs, summing to 12 min."]}}